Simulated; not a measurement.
{"formula": "BaMg5Bi4", "space_group": "P-3m1", "property": "spin–orbit splittings at the band edges", "method": {"name": "r²SCAN with spin–orbit coupling", "program": "dft", "known_error": "In our tests on 11 semiconductors with no atom heavier than tellurium, r²SCAN's split-off energies were typically 5% under the measured ones (in Carrier and Wei, arXiv:cond-mat/0403409), while its gaps are usually too narrow, and its spin splittings have had only one test against measurement (Sakano et al., arXiv:1205.3005)."}, "notes": ["The bands, and so the gap, were made self-consistent with spin–orbit coupling, with no atom moved.", "The remaining notes are on the crystal's structure and ground state.", "Without spin–orbit coupling, the gap in r²SCAN+rVV10 of a compound of Pb, Bi or Po can be far wider than the real one, as it is in PbTe and Bi₂Te₃.", "With spin–orbit coupling a gap in r²SCAN+rVV10 is usually too narrow, so it needn't be nearer the real one than the gap without."], "values": {"r²SCAN_gap_without_the_coupling_eV": 0.57, "r²SCAN_gap_with_the_coupling_eV": 0.0}, "structure": {"cell": {"a": 4.756, "c": 15.643}, "sites": [["Ba", "1a", 0, 0, 0], ["Mg", "1b", 0, 0, 0.5], ["Mg", "2d", "1/3", "2/3", 0.2048], ["Mg", "2d", "1/3", "2/3", 0.67], ["Bi", "2d", "1/3", "2/3", 0.3962], ["Bi", "2d", "1/3", "2/3", 0.8581]], "relaxed_in": "r²SCAN+rVV10", "starting_structure": "a calculated one, made by putting other elements into a structure from the Materials Project or the Crystallography Open Database and relaxing it with the learned potential PET-OMat"}, "ground_state": {"method": "r²SCAN+rVV10", "program": "dft", "energy_above_hull_meV_per_atom": 7, "magnetic_order": "none"}, "notes_on_the_results": {"notes": ["With the coupling any gap is under 0.05 eV in this functional, so there are no band edges to tell of."]}, "run_times": {"this_property": ["r²SCAN single point, 2 runs (10 atoms): 6 s (36 k-points) and 8 s (144 k-points) on 4 vCPUs (AMD EPYC).", "r²SCAN single point with band energies (10 atoms, 98 k-points, bands at 76 k-points): 11 s on 16 vCPUs (AMD EPYC).", "r²SCAN single point with band energies, 3 runs (10 atoms, 98 k-points): from 8 s (bands at 5 k-points) to 12 s (bands at 26 k-points) on 4 vCPUs (AMD EPYC), summing to 31 s.", "r²SCAN+SOC single point with band energies (10 atoms, 72 k-points, with a search for the band edges over many further k-points): 9 s on 16 vCPUs (AMD EPYC).", "Together these used 8.3 vCPU-minutes."]}}